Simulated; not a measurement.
{"series": "Capture at the levels of P_N–F_i in wurtzite GaN", "what_changes": "the charge", "about": "These values are gathered from the members' own records, and the series may have further members that aren't given here. A pair of members is compared in the methods that have both. The methods disagree on it if two put it in opposite orders, each by more than any stated margin, and it's otherwise too close to tell if one is within that margin. Signs are counted likewise. A percentage is null where the mean size is within the margin. Agreement between methods doesn't show that they're right.", "quantities": [{"quantity": "the level above the valence band, in eV", "methods_and_checks": ["DFT, in supercells of 120 to 224 sites, with the screened hybrid HSE06, r²SCAN with 1/ε∞ of exact exchange (DD-r²SCAN), the middle-range hybrid HISS and plain r²SCAN. Each has its own band edges and its own curves, along the line between the two charges' minima. A small v is a vacancy. HSE06's levels passed their lab check, missing 55 measured ones, mostly in Si, Ge and GaN, by 0.13 eV on average (10% of the gap), while HISS's and r²SCAN's failed it. HSE06's differences within a host missed by 0.14 eV, nearly their own mean size, its only three in oxides were about 0.4 eV too shallow, and no gate oxide or silicon nitride was checked."], "members": [{"member": "(+1/0)", "note": "0 is never the stable charge. Its own record has further notes.", "HSE06": 1.78, "DD-r²SCAN": 1.9, "HISS": 2.23, "r²SCAN": 1.04}, {"member": "(0/-1)", "note": "0 is never the stable charge.", "HSE06": 1.21, "DD-r²SCAN": 1.38, "HISS": 1.48, "r²SCAN": 0.73}], "agreement": {"margin": 0.03, "all methods": {"on_each_member's_sign": {"agree": 2, "disagree": 0}, "on_each_pair's_order": {"disagree": 0}}, "DD-r²SCAN against HSE06": {"on_each_member's_sign": {"agree": 2, "disagree": 0}, "on_each_pair's_order": {"disagree": 0}, "mean_difference": 0.145, "mean_absolute_difference_as_percent_of_the_mean_size": 9.7, "mean_absolute_difference_in_changes_between_members_as_percent_of_their_mean_size": 8.8}, "HISS against HSE06": {"on_each_member's_sign": {"agree": 2, "disagree": 0}, "on_each_pair's_order": {"disagree": 0}, "mean_difference": 0.36, "mean_absolute_difference_as_percent_of_the_mean_size": 24.1, "mean_absolute_difference_in_changes_between_members_as_percent_of_their_mean_size": 31.6}, "r²SCAN against HSE06": {"on_each_member's_sign": {"agree": 2, "disagree": 0}, "on_each_pair's_order": {"disagree": 0}, "mean_difference": -0.61, "mean_absolute_difference_as_percent_of_the_mean_size": 40.8, "mean_absolute_difference_in_changes_between_members_as_percent_of_their_mean_size": 45.6}}}, {"quantity": "the mean of the two charges' relaxation energies, in eV", "methods_and_checks": ["DFT, in supercells of 120 to 224 sites, with the screened hybrid HSE06, r²SCAN with 1/ε∞ of exact exchange (DD-r²SCAN), the middle-range hybrid HISS and plain r²SCAN. Each has its own band edges and its own curves, along the line between the two charges' minima. A small v is a vacancy. These missed their lab check: 20 in HSE06, mostly in GaN, were too large by 0.17 eV on average (53% of their mean), as an offset and not a factor, though changes within a host were good to 28%."], "members": [{"member": "(+1/0)", "note": "0 is never the stable charge. Its own record has further notes. HSE06's and r²SCAN's rest on an extended curve.", "HSE06": 1.88, "DD-r²SCAN": 1.9, "HISS": 2.06, "r²SCAN": 1.66}, {"member": "(0/-1)", "note": "0 is never the stable charge. r²SCAN's rests on an extended curve.", "HSE06": 0.84, "DD-r²SCAN": 0.85, "HISS": 0.97, "r²SCAN": 0.66}], "agreement": {"margin": 0.03, "all methods": {"on_each_member's_sign": {"agree": 2, "disagree": 0}, "on_each_pair's_order": {"disagree": 0}}, "DD-r²SCAN against HSE06": {"on_each_member's_sign": {"agree": 2, "disagree": 0}, "on_each_pair's_order": {"disagree": 0}, "mean_difference": 0.015, "mean_absolute_difference_as_percent_of_the_mean_size": 1.1}, "HISS against HSE06": {"on_each_member's_sign": {"agree": 2, "disagree": 0}, "on_each_pair's_order": {"disagree": 0}, "mean_difference": 0.155, "mean_absolute_difference_as_percent_of_the_mean_size": 11.4, "mean_absolute_difference_in_changes_between_members_as_percent_of_their_mean_size": 4.8}, "r²SCAN against HSE06": {"on_each_member's_sign": {"agree": 2, "disagree": 0}, "on_each_pair's_order": {"disagree": 0}, "mean_difference": -0.2, "mean_absolute_difference_as_percent_of_the_mean_size": 14.7, "mean_absolute_difference_in_changes_between_members_as_percent_of_their_mean_size": 3.8}}}, {"quantity": "the classical barrier to capturing an electron, in eV, where the level is in the gap and the curves give one under 2.5", "methods_and_checks": ["DFT, in supercells of 120 to 224 sites, with the screened hybrid HSE06, r²SCAN with 1/ε∞ of exact exchange (DD-r²SCAN), the middle-range hybrid HISS and plain r²SCAN. Each has its own band edges and its own curves, along the line between the two charges' minima. A small v is a vacancy. These missed their lab check: half of 16 in HSE06 were 0.12 to 2.3 eV where the measured activation energy is under 0.09, so a high one doesn't show that the real capture is slow."], "members": [{"member": "(+1/0)", "note": "0 is never the stable charge. Its own record has further notes.", "DD-r²SCAN": 0.04, "HISS": 0.04}, {"member": "(0/-1)", "note": "0 is never the stable charge."}]}, {"quantity": "the classical barrier to capturing a hole, in eV, where the level is in the gap and the curves give one under 2.5", "methods_and_checks": ["DFT, in supercells of 120 to 224 sites, with the screened hybrid HSE06, r²SCAN with 1/ε∞ of exact exchange (DD-r²SCAN), the middle-range hybrid HISS and plain r²SCAN. Each has its own band edges and its own curves, along the line between the two charges' minima. A small v is a vacancy. These missed their lab check: half of 16 in HSE06 were 0.12 to 2.3 eV where the measured activation energy is under 0.09, so a high one doesn't show that the real capture is slow."], "members": [{"member": "(+1/0)", "note": "0 is never the stable charge. Its own record has further notes.", "HSE06": 0.02, "DD-r²SCAN": 0.05, "HISS": 0.04, "r²SCAN": 0.03}, {"member": "(0/-1)", "note": "0 is never the stable charge. HSE06's, DD-r²SCAN's and r²SCAN's rest on an extended curve.", "r²SCAN": 0.03}]}]}